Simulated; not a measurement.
{"formula": "IrTe6I3", "space_group": "R-3c", "property": "band gap", "method": {"name": "HSE06, without phonons or spin–orbit coupling, but for the values that name the coupling", "program": "dft", "known_error": "In our tests on nine compounds of Pd, Pt or Ir without moments, none an oxide, fluoride or chloride, HSE06 missed the measured gap by 0.3 eV on average, either way."}, "notes": ["In our tests on eight semiconductors of Ru or Ir, HSE06's gaps were 0.3 eV wider than measured on average, and r²SCAN's were the nearer in six.", "The change that spin–orbit coupling makes to the gap is from HSE06 made self-consistent with it.", "HSE06's band edges weren't searched for again with the coupling, so its gap with that may really be narrower.", "Coordinates of k are in the reciprocal axes of the conventional cell."], "caution": "The crystal's structure or ground state is in some doubt; see the notes after the results.", "structure": {"cell": {"a": 15.447, "c": 10}, "sites": [["Ir", "6a", 0, 0, 0.25], ["Te", "36f", 0.0684, 0.1632, 0.0959], ["I", "18e", 0.7309, 0, 0.25]], "relaxed_in": "r²SCAN+rVV10", "starting_structure": "a calculated one from the Materials Project"}, "values": {"band_gap_eV": 1.3, "gap_type": "direct", "valence_top_at": "zone-boundary point k = (0.5, 0.5, 0)", "conduction_bottom_at": "zone-boundary point k = (0.5, 0.5, 0)", "least_direct_gap_eV": 1.3, "band_gap_with_spin_orbit_eV": 1.14, "gap_type_with_spin_orbit": "indirect, but nearly direct", "least_direct_gap_with_spin_orbit_eV": 1.16}, "ground_state": {"method": "r²SCAN+rVV10", "program": "dft", "energy_above_hull_meV_per_atom": 0, "band_gap_eV": 0.99, "band_gap_with_spin_orbit_eV": 0.87, "magnetic_order": "none"}, "notes_on_the_results": {"notes": ["The remaining notes are on the crystal's structure and ground state.", "The ground state's band edges weren't searched for again with spin–orbit coupling, so its gap with that may be too wide."]}, "run_times": {"this_property": ["HSE06 single point with band energies (20 atoms, 3×3×3 k-mesh, bands at 4 k-points): 59 s on 32 vCPUs (AMD EPYC).", "HSE06 single point with band energies (20 atoms, 2×2×2 k-mesh, bands at 1 k-point): 26 s on 16 vCPUs (AMD EPYC).", "HSE06 single point (20 atoms, 3×3×3 k-mesh): 32 s on 32 vCPUs (AMD EPYC).", "HSE06+SOC single point with band energies (20 atoms, 2×2×2 k-mesh, bands at 1 k-point): 2.0 min on 32 vCPUs (AMD EPYC).", "Together these used 2.0 vCPU-hours."]}}